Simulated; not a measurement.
{"formula": "Na3Tb2ScTe6", "space_group": "C2/m", "property": "refractive index and optical absorption", "method": {"name": "r²SCAN+rVV10 by independent particles, moved to HSE06's gap, without excitons, local fields, phonons or spin–orbit coupling", "program": "our DFT code", "known_error": "We have no test with 4f electrons held in the core, and in our tests on 54 other crystals with direct gaps over 1.2 eV, it missed the refractive index measured below the gap by 3% on average."}, "notes": ["If p, d or f levels of Te form a band edge, spin–orbit coupling mixes them, which can brighten a weak or forbidden transition, though not one that parity forbids, and can shrink the spread between polarisations. The 4f electrons of Tb are held in the core, so every transition from or to them is missing, and the real crystal can absorb light below these onsets.", "The onsets share the error of HSE06's gap. In our tests on six semiconductors with 4f electrons in the core, HSE06's gap was narrower than the measured one, mostly an edge of absorption, by 0.35 eV on average and by up to 0.6.", "Coordinates of k are in the reciprocal axes of the conventional cell.", "The remaining notes are on the crystal's structure and ground state.", "Tb is calculated as trivalent, with its 4f electrons held in the core, so their moment and levels are left out. Its PAW file is pslibrary's, regenerated with an added f projector that was set by agreement with VASP.", "The gap in r²SCAN+rVV10 is typically 20 to 30% too narrow, by our tests.", "With spin–orbit coupling a gap in r²SCAN+rVV10 is usually too narrow, so it needn't be nearer the real one than the gap without.", "The ground state's values with spin–orbit coupling are our DFT code's without it, plus the changes that VASP finds in r²SCAN, since our DFT code can't add it with our PAW files that hold 4f electrons in the core."], "caution": "Some of these results are doubtful; see the notes after them.", "values": {"refractive_index_at_long_wavelengths": 2.67, "electronic_permittivity": 7.15, "refractive_index_at_589_nm": 3.11, "refractive_index_at_589_nm_by_polarisation": {"perpendicular to the ab plane": 2.81, "along b": 3.25, "along a": 3.25}, "birefringence_at_long_wavelengths": 0.209, "birefringence_at_589_nm": 0.443, "abbe_number": null, "onset_of_direct_absorption_at_1_per_μm_eV": 2.37, "onset_above_band_gap_eV": 0.74, "onset_of_direct_absorption_at_10_per_μm_eV": 2.53, "direct_absorption_at_589_nm_per_μm": 0, "efficiency_of_an_ideal_solar_cell_0.5_μm_thick_by_direct_absorption_percent": 9.5}, "structure": {"cell": {"a": 7.521, "b": 13.028, "c": 7.829, "beta": 108.71}, "sites": [["Na", "2a", 0, 0, 0], ["Na", "4g", 0, 0.3292, 0], ["Tb", "4h", 0, 0.1661, 0.5], ["Sc", "2d", 0, 0.5, 0.5], ["Te", "4i", 0.2563, 0, 0.732], ["Te", "8j", 0.238, 0.3391, 0.7318]], "relaxed_in": "r²SCAN+rVV10", "starting_structure": "a calculated one from the Alexandria database"}, "ground_state": {"method": "r²SCAN+rVV10", "program": "our DFT code", "energy_above_hull_meV_per_atom": 6, "magnetic_order_without_4f_moments": "none"}, "notes_on_the_results": {"notes": ["Every transition is moved up by 0.45 eV, which makes the least direct gap 2.34 eV, as in HSE06. The band gap in HSE06 is 1.63 eV, and without phonons nothing is absorbed between the two.", "The transition across r²SCAN+rVV10's least direct gap, at a point near k = (0, 0.73, 0), is forbidden or nearly so: its Kane energy 2|p|²/m is under 0.01 eV. The first transition at that point whose mean Kane energy is 1 eV or more lies 0.84 eV higher.", "Some polarisation reaches 1 per μm at 2.36 eV, and at 2.55 eV all of them do, a spread of 0.19 eV. The first polarisation lies along b and the last perpendicular to the ab plane, 90° apart.", "Up to 9 eV, the mean ε₂, smoothed by 0.1 eV, has peaks of 11 at 3.0 eV and 8.7 at 5.1 eV.", "The mean index rises by 0.6838 from 656 to 486 nm, for an Abbe number of 3.1, which doesn't count, since the crystal absorbs at or near those wavelengths.", "Sunlight (AM1.5G) offers 24.6 mA/cm² above the band gap of 1.63 eV, of which a film 500 nm thick on a mirror, with no reflection at its front, absorbs 7.9 by direct transitions. With only the radiative loss of a perfect absorber with that gap, a film's efficiency would be 9.5%. With so indirect a gap a real film also absorbs with a phonon's help, as silicon does, and could be far more efficient.", "Spin–orbit coupling, which is left out, narrows the least direct gap by an estimated 0.29 eV, and may move the onsets by as much. The absorption at 589 nm could then be much stronger.", "The remaining notes are on the crystal's structure and ground state.", "The ground state's band edges weren't searched for again with spin–orbit coupling, so its gap with that may be too wide."]}, "run_times": {"this_property": ["Our DFT code, HSE06 single point with band energies (12 atoms, 36 k-points, bands at 5 k-points): 4.9 min on 16 vCPUs (Intel Xeon).", "Our DFT code, r²SCAN+rVV10 single point with independent-particle optics (12 atoms, 60 k-points, 157 bands, k·p interpolation between the k-points): 3.5 min on 4 vCPUs (Intel Xeon).", "Our DFT code, r²SCAN+rVV10 single point with independent-particle optics (12 atoms, 60 k-points, 1 k-point for the optics, 39 empty bands): 79 s on 4 vCPUs (Intel Xeon).", "Together these used 97 vCPU-minutes."]}}